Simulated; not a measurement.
{"formula": "Nb6Si5", "space_group": "Ibam", "property": "Bader charges", "method": {"name": "r²SCAN, with Bader's analysis of the density", "program": "our DFT code", "known_error": "In our tests on over 100 crystals, our DFT code's and VASP's mean charges of an element differed by 0.01 e in the median, and by about 0.3 e at most, in perchlorates, where our DFT code's match a calculation with all the electrons."}, "notes": ["Sites are numbered by element in the order of the structure's list, and are given only where an element's atoms differ by 0.05 e or more.", "A Bader charge is not an oxidation state: in a salt it's usually smaller, and in an alloy it also counts how the atoms share the space.", "Our own script averages the atoms' charges, and gives any maximum of the density on a bond between two like atoms of a non-metal or metalloid to those atoms.", "Electrons between the atoms, as in an electride, count as an atom's unless the density has a maximum there."], "values": {"mean_charges_e": {"Nb": 0.85, "Si": -1.02}, "charges_of_unlike_sites_e": {"Nb1": 0.77, "Nb2": 0.96, "Nb3": 0.81, "Si1": -1.01, "Si2": -0.84, "Si3": -1.2}, "mean_basin_volumes_Å3": {"Nb": 14.6, "Si": 17.1}}, "structure": {"cell": {"a": 7.928, "b": 16.785, "c": 5.195}, "sites": [["Nb", "8g", 0, 0.3098, 0.25], ["Nb", "8j", 0.1174, 0.1433, 0], ["Nb", "8j", 0.2476, 0.4366, 0], ["Si", "4a", 0, 0, 0.25], ["Si", "8j", 0.0854, 0.5626, 0], ["Si", "8j", 0.2025, 0.7863, 0]], "relaxed_in": "r²SCAN", "starting_structure": "a calculated one from the Open Quantum Materials Database"}, "ground_state": {"method": "r²SCAN", "program": "our DFT code", "energy_above_hull_meV_per_atom": 52, "magnetic_order": "none"}, "run_times": {"this_property": ["Our DFT code, r²SCAN single point with Bader charges (22 atoms, 320 k-points): 26 s on 16 vCPUs (AMD EPYC)."]}}